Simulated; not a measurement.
{"formula": "YTiAsO", "space_group": "P4/nmm", "property": "Bader charges", "method": {"name": "r²SCAN, with Bader's analysis of the density", "program": "our DFT code", "known_error": "In our tests on over 100 crystals, our DFT code's and VASP's mean charges of an element differed by 0.01 e in the median, and by about 0.3 e at most, in perchlorates, where our DFT code's match a calculation with all the electrons."}, "notes": ["A Bader charge is not an oxidation state: in a salt it's usually smaller, and in an alloy it also counts how the atoms share the space.", "Our own script averages the atoms' charges, and gives any maximum of the density on a bond between two like atoms of a non-metal or metalloid to those atoms.", "Electrons between the atoms, as in an electride, count as an atom's unless the density has a maximum there."], "values": {"mean_charges_e": {"Y": 2.12, "Ti": 1.1, "As": -1.79, "O": -1.44}, "mean_basin_volumes_Å3": {"Y": 13.9, "Ti": 12.4, "As": 30.2, "O": 13.3}}, "structure": {"origin_choice": 2, "cell": {"a": 4.01, "c": 8.683}, "sites": [["Y", "2c", 0.25, 0.25, 0.3793], ["Ti", "2a", 0.75, 0.25, 0], ["As", "2c", 0.25, 0.25, 0.8193], ["O", "2b", 0.75, 0.25, 0.5]], "relaxed_in": "r²SCAN", "starting_structure": "a calculated one from the Open Quantum Materials Database"}, "ground_state": {"method": "r²SCAN", "program": "our DFT code", "energy_above_hull_meV_per_atom": 110, "magnetic_order": "none"}, "run_times": {"this_property": ["Our DFT code, r²SCAN single point with Bader charges (8 atoms, 576 k-points): 21 s on 4 vCPUs (AMD EPYC)."]}}